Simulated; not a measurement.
{"material": "amorphous SiO₂/largely crystalline HfO₂ with an oxide layer of 50% Ta and 50% V", "family": "dipole layers between amorphous silica and largely crystalline hafnia", "design": {"dopant": "Ta", "codopant": "V", "share": 50}, "added_cations_1e14_per_cm2": {"Ta": 3.63, "V": 3.63}, "method": "Learned potentials made this structure. NEP89 quenched the two films, and PET-MAD relaxed them, and then, with every mass set to 25 u, melted the middle of the stack at 5000 K, held it at 3200 K for 4.5 ps, cooled it to 1400 K in 9 ps and then to 100 K, and relaxed it. r²SCAN at 500 eV (PAW, Γ point, dipole correction) then relaxed it for up to 12 steps, towards 0.12 eV/Å. Atoms tagged 0 stayed where the potentials put them, and those tagged 2 moved as one body. The undoped stacks' and crystalline oxides' values were calculated beforehand in the DFT code, with the same PAW files. A threshold shift is the vacuum step of a blank, which is the same stack with a layer of HfO₂, less this stack's.", "check_against_measurements": "This method missed its check: for six elements, differences between mean shifts were 0.32 V off, where 0.25 was allowed and predicting no change gives 0.44. That supports a large change's direction, and not its size. The other quantities are unchecked. No measured shift was compared for V.", "limits": "There is no silicon channel, gate metal or fixed charge, and the layer was put at the interface by hand. The potentials have no explicit long-range electrostatics. PET-MAD's energies favour large dipoles more than r²SCAN's do, so it probably exaggerates differences between layers. The slab's free faces can set its gap. The melt's height is fixed by an assumed volume for each oxide, which the added thickness mostly repeats.", "note": "This is one small glass. Its step scatters from glass to glass by 0.6 to 1.2 V, depending on the layer, so only the mean of many is a prediction. A state's shares are as the DFT code divides it among the atoms, and another division would give other shares.", "zero_of_the_shifts": "The blank only adds HfO₂ to HfO₂, which should shift nothing, yet its vacuum step lies 0.26 ± 0.05 V from that of the stack with no layer, for an unknown cause. So the zero of these shifts is unsure by about that much, and those from the blank were mostly more negative than the measured ones.", "threshold_shift_of_all_cells_V": {"mean": -0.324, "standard_error": 0.056, "cells": 124, "mean_from_the_stack_with_no_layer": -0.07}, "r2SCAN": {"vacuum_step_hafnia_less_silica_eV": -1.36, "slab_gap_eV": 1.956, "highest_filled_state_shares": {"Si": 0.0, "O": 0.95, "Hf": 0.05, "V": 0.0, "Ta": 0.0}, "lowest_empty_state_shares": {"Si": 0.0, "O": 0.23, "Hf": 0.04, "V": 0.73, "Ta": 0.0}, "threshold_shift_V": -0.267, "largest_force_left_eV_per_angstrom": 0.09, "dopants": {"Ta": {"effective_coordination_number": 4.78, "oxygen_bond_angstrom": 1.919, "share_of_its_oxygens_on_Si": 0.24, "share_of_its_oxygens_on_Hf": 0.47}, "V": {"effective_coordination_number": 3.82, "oxygen_bond_angstrom": 1.722, "share_of_its_oxygens_on_Si": 0.12, "share_of_its_oxygens_on_Hf": 0.62}}, "Si_O_Si_bridges": 44, "oxygens_on_one_Si": 8, "O_O_bonds": 0}, "structure_from_the_learned_potentials": {"cell_angstrom": [10.5, 10.5, 30.0], "elements": "Si Si O O Si O O Si O Si Si Si O O O O Si Si O O O O Si O O O O O Si O Si O O O O O Si O Si O Si O O O O O O O O O Si O Si Si Si Si O Si O O O O O Si Si O O O O O O Si O O O O O O Hf O O O O O Hf O O Hf O Hf O O Hf O O O Hf Hf O Hf Hf O O Hf O O O O Hf Hf O Hf Hf Hf O O O O Hf O O O O O O O Hf O Hf Hf O O Hf O O O O Hf Hf Hf O Hf O O V O O O O O O V O O O O O O O Ta Ta O O Ta O V O O Ta V O O", "tags": "1001111011100101110100101010010110101001110001111110100011100001001110101122122121122222211111211212222112122221212111122211111121222121212111221111111111111111111111111111", "positions_angstrom": [[8.218, 6.426, 11.906], [10.06, 7.42, 6.368], [2.42, 7.739, 7.507], [3.321, 8.154, 9.856], [9.868, 0.33, 13.856], [0.675, 3.442, 9.56], [8.409, 5.718, 10.403], [6.4, 3.985, 6.915], [5.674, 9.384, 10.366], [1.752, 1.078, 12.141], [7.849, 2.337, 11.493], [7.18, 6.887, 6.062], [9.618, 8.591, 7.42], [2.975, 0.584, 13.107], [2.889, 2.609, 8.431], [0.912, 9.197, 9.893], [0.312, 3.334, 11.137], [7.334, 4.746, 9.671], [6.654, 5.325, 5.972], [4.594, 6.929, 11.456], [2.307, 5.9, 5.711], [6.117, 7.909, 5.332], [4.824, 5.392, 10.985], [0.992, 3.598, 6.905], [3.886, 4.365, 10.146], [8.722, 7.001, 5.502], [1.41, 6.776, 10.95], [6.251, 1.048, 8.479], [8.091, 9.01, 7.785], [4.622, 6.654, 14.769], [3.432, 8.661, 8.357], [2.116, 0.784, 10.601], [9.88, 1.847, 14.562], [0.709, 1.144, 8.352], [5.987, 5.608, 9.883], [4.889, 4.062, 7.484], [0.467, 6.295, 12.165], [2.571, 5.163, 8.185], [4.986, 8.916, 5.956], [2.335, 8.812, 12.203], [1.543, 0.076, 9.268], [8.485, 10.01, 13.713], [0.806, 8.001, 5.464], [0.138, 6.085, 7.129], [6.625, 2.439, 6.334], [5.649, 10.219, 15.183], [7.24, 0.915, 10.988], [7.124, 3.404, 10.525], [0.12, 4.78, 11.783], [9.628, 7.202, 12.178], [5.591, 8.238, 11.563], [2.778, 10.134, 8.35], [1.964, 8.254, 10.736], [1.266, 2.675, 8.24], [3.678, 4.028, 8.551], [6.469, 0.862, 6.854], [4.976, 4.671, 12.467], [3.384, 9.487, 13.242], [7.581, 2.574, 13.036], [7.447, 4.266, 8.114], [7.717, 10.283, 6.798], [4.834, 8.659, 7.563], [3.55, 8.438, 5.27], [6.708, 0.025, 9.767], [1.484, 5.181, 6.96], [7.299, 7.582, 7.548], [1.451, 2.664, 12.113], [7.938, 9.583, 9.264], [9.46, 2.441, 11.219], [5.354, 0.035, 5.929], [4.918, 9.077, 12.801], [2.321, 7.546, 5.892], [4.74, 0.714, 20.365], [10.049, 8.8, 19.402], [3.584, 4.403, 24.679], [6.029, 7.898, 24.727], [7.557, 8.016, 21.0], [6.349, 6.146, 22.915], [7.466, 0.898, 23.194], [0.105, 5.823, 19.006], [3.628, 6.143, 22.718], [2.307, 0.956, 21.073], [2.341, 10.139, 18.888], [8.883, 9.645, 22.718], [7.466, 4.397, 23.201], [8.837, 7.898, 24.675], [3.583, 0.899, 24.67], [2.217, 7.895, 23.196], [6.024, 0.893, 24.72], [8.432, 3.824, 14.454], [7.577, 0.951, 21.054], [7.022, 7.943, 15.028], [8.73, 9.641, 20.574], [1.361, 8.436, 17.108], [8.83, 0.9, 24.671], [2.191, 0.632, 16.287], [10.198, 7.415, 18.001], [10.131, 6.146, 24.304], [10.044, 0.824, 20.681], [2.218, 4.397, 23.201], [4.882, 9.644, 24.298], [6.348, 2.648, 22.912], [1.103, 9.646, 22.916], [7.556, 6.269, 16.408], [2.478, 2.656, 18.992], [6.028, 4.393, 24.73], [8.178, 7.053, 18.261], [8.876, 2.651, 22.718], [4.88, 6.144, 24.306], [2.214, 0.898, 23.199], [3.627, 2.654, 22.72], [8.94, 2.618, 20.596], [7.469, 7.895, 23.2], [3.615, 2.598, 20.608], [1.098, 6.145, 22.909], [2.886, 5.635, 18.775], [1.043, 5.745, 16.549], [4.657, 8.204, 19.921], [1.321, 4.479, 18.305], [8.835, 4.403, 24.676], [3.63, 9.643, 22.714], [1.097, 2.646, 22.909], [4.077, 9.089, 17.151], [2.419, 7.871, 21.059], [2.823, 4.413, 21.098], [7.732, 4.325, 20.921], [0.994, 1.27, 19.409], [6.48, 4.898, 15.127], [10.13, 9.645, 24.305], [3.58, 6.267, 20.466], [0.779, 7.894, 24.726], [0.773, 0.898, 24.728], [4.879, 2.646, 24.305], [5.647, 5.855, 20.047], [0.778, 4.394, 24.726], [8.825, 4.869, 16.125], [3.586, 7.897, 24.669], [3.438, 9.612, 20.596], [10.128, 2.646, 24.303], [6.53, 7.764, 19.222], [10.318, 0.777, 17.816], [6.359, 1.111, 19.244], [6.353, 9.644, 22.907], [8.876, 6.148, 22.718], [2.497, 9.629, 17.181], [7.047, 7.579, 11.869], [10.432, 10.059, 15.199], [0.908, 3.068, 16.775], [3.323, 8.966, 14.767], [7.156, 9.742, 19.114], [0.078, 4.252, 14.389], [1.267, 5.261, 14.91], [9.298, 7.626, 16.049], [8.032, 9.995, 16.494], [4.824, 2.845, 14.845], [0.367, 0.33, 12.601], [5.825, 7.436, 17.188], [7.51, 2.309, 15.658], [1.21, 6.47, 13.621], [5.108, 8.341, 15.567], [0.44, 1.386, 16.204], [7.72, 2.574, 19.034], [6.842, 4.854, 17.992], [5.876, 1.536, 15.688], [2.874, 4.585, 14.78], [6.57, 4.403, 19.545], [5.343, 3.16, 19.748], [0.091, 3.134, 19.591], [4.769, 4.756, 14.328], [8.493, 9.053, 15.312], [8.081, 5.317, 13.068], [5.454, 1.393, 17.483]]}, "structure_after_r2SCAN": {"cell_angstrom": [10.5, 10.5, 30.0], "elements": "Si Si O O Si O O Si O Si Si Si O O O O Si Si O O O O Si O O O O O Si O Si O O O O O Si O Si O Si O O O O O O O O O Si O Si Si Si Si O Si O O O O O Si Si O O O O O O Si O O O O O O Hf O O O O O Hf O O Hf O Hf O O Hf O O O Hf Hf O Hf Hf O O Hf O O O O Hf Hf O Hf Hf Hf O O O O Hf O O O O O O O Hf O Hf Hf O O Hf O O O O Hf Hf Hf O Hf O O V O O O O O O V O O O O O O O Ta Ta O O Ta O V O O Ta V O O", "tags": "1001111011100101110100101010010110101001110001111110100011100001001110101122122121122222211111211212222112122221212111122211111121222121212111221111111111111111111111111111", "positions_angstrom": [[8.211, 6.477, 11.843], [10.06, 7.42, 6.368], [2.42, 7.739, 7.507], [3.322, 8.165, 9.854], [9.852, 0.33, 13.743], [0.637, 3.425, 9.551], [8.397, 5.768, 10.343], [6.4, 3.985, 6.915], [5.652, 9.432, 10.378], [1.758, 1.104, 12.094], [7.782, 2.389, 11.51], [7.18, 6.887, 6.062], [9.618, 8.591, 7.42], [2.984, 0.617, 13.054], [2.889, 2.609, 8.431], [0.903, 9.225, 9.889], [0.268, 3.352, 11.126], [7.315, 4.782, 9.65], [6.654, 5.325, 5.972], [4.594, 6.954, 11.441], [2.307, 5.9, 5.711], [6.117, 7.909, 5.332], [4.831, 5.425, 10.948], [0.992, 3.598, 6.905], [3.898, 4.372, 10.138], [8.722, 7.001, 5.502], [1.401, 6.791, 10.89], [6.251, 1.048, 8.479], [8.091, 9.01, 7.785], [4.58, 6.699, 14.726], [3.432, 8.661, 8.357], [2.155, 0.814, 10.566], [9.832, 1.864, 14.402], [0.709, 1.144, 8.352], [5.97, 5.658, 9.824], [4.889, 4.062, 7.484], [0.444, 6.329, 12.094], [2.571, 5.163, 8.185], [4.986, 8.916, 5.956], [2.321, 8.824, 12.177], [1.549, 0.089, 9.259], [8.461, 10.026, 13.579], [0.806, 8.001, 5.464], [0.138, 6.085, 7.129], [6.625, 2.439, 6.334], [5.604, 10.282, 15.099], [7.23, 0.958, 10.974], [7.076, 3.47, 10.541], [0.096, 4.816, 11.727], [9.619, 7.253, 12.105], [5.578, 8.268, 11.55], [2.778, 10.134, 8.35], [1.954, 8.271, 10.711], [1.266, 2.675, 8.24], [3.678, 4.028, 8.551], [6.469, 0.862, 6.854], [5.028, 4.709, 12.42], [3.353, 9.52, 13.206], [7.462, 2.612, 13.049], [7.447, 4.266, 8.114], [7.717, 10.283, 6.798], [4.834, 8.659, 7.563], [3.55, 8.438, 5.27], [6.707, 0.045, 9.769], [1.484, 5.181, 6.96], [7.299, 7.582, 7.548], [1.418, 2.681, 12.083], [7.924, 9.586, 9.265], [9.399, 2.499, 11.266], [5.354, 0.035, 5.929], [4.895, 9.078, 12.813], [2.321, 7.546, 5.892], [4.575, 0.942, 20.262], [9.928, 9.029, 19.383], [3.394, 4.651, 24.556], [5.839, 8.145, 24.604], [7.395, 8.258, 20.901], [6.159, 6.394, 22.792], [7.276, 1.146, 23.072], [0.084, 6.054, 18.913], [3.438, 6.39, 22.596], [2.121, 1.186, 20.943], [2.231, 10.354, 18.742], [8.692, 9.893, 22.595], [7.276, 4.645, 23.078], [8.646, 8.146, 24.553], [3.393, 1.146, 24.547], [2.027, 8.143, 23.074], [5.834, 1.141, 24.597], [8.4, 3.903, 14.412], [7.411, 1.198, 20.943], [6.977, 7.992, 14.925], [8.56, 9.888, 20.476], [1.305, 8.506, 17.09], [8.64, 1.148, 24.548], [2.088, 0.711, 16.131], [10.063, 7.655, 18.004], [9.94, 6.393, 24.181], [9.875, 1.068, 20.534], [2.027, 4.645, 23.078], [4.692, 9.891, 24.176], [6.158, 2.896, 22.79], [0.912, 9.894, 22.794], [7.515, 6.37, 16.357], [2.345, 2.858, 18.878], [5.838, 4.64, 24.608], [8.066, 7.187, 18.241], [8.686, 2.899, 22.596], [4.69, 6.392, 24.184], [2.024, 1.145, 23.076], [3.437, 2.901, 22.597], [8.791, 2.86, 20.469], [7.279, 8.143, 23.078], [3.446, 2.824, 20.499], [0.908, 6.393, 22.787], [2.826, 5.8, 18.652], [1.06, 5.777, 16.401], [4.522, 8.431, 19.824], [1.239, 4.657, 18.191], [8.644, 4.651, 24.554], [3.44, 9.891, 22.591], [0.907, 2.894, 22.786], [3.991, 9.196, 17.068], [2.255, 8.103, 20.924], [2.632, 4.646, 20.977], [7.568, 4.557, 20.801], [0.834, 1.479, 19.256], [6.478, 4.983, 15.051], [9.939, 9.893, 24.183], [3.434, 6.495, 20.343], [0.589, 8.141, 24.604], [0.583, 1.145, 24.605], [4.689, 2.894, 24.183], [5.499, 6.061, 19.921], [0.587, 4.641, 24.604], [8.804, 4.996, 16.054], [3.396, 8.144, 24.546], [3.274, 9.832, 20.469], [9.938, 2.894, 24.181], [6.396, 7.973, 19.13], [10.191, 0.858, 17.678], [6.201, 1.325, 19.156], [6.163, 9.892, 22.784], [8.686, 6.396, 22.595], [2.411, 9.739, 17.063], [7.04, 7.623, 11.83], [10.365, 10.081, 15.108], [0.832, 3.128, 16.705], [3.241, 9.015, 14.73], [7.026, 9.964, 19.0], [0.041, 4.26, 14.311], [1.262, 5.263, 14.798], [9.23, 7.75, 16.03], [7.924, 10.115, 16.33], [4.863, 2.905, 14.798], [0.386, 0.317, 12.516], [5.768, 7.593, 17.108], [7.558, 2.402, 15.677], [1.183, 6.5, 13.545], [5.043, 8.42, 15.484], [0.34, 1.479, 16.082], [7.558, 2.801, 18.932], [6.69, 5.019, 17.86], [5.931, 1.597, 15.589], [2.86, 4.574, 14.641], [6.417, 4.603, 19.424], [5.18, 3.378, 19.643], [-0.068, 3.339, 19.427], [4.766, 4.809, 14.266], [8.416, 9.119, 15.198], [8.083, 5.36, 12.99], [5.386, 1.51, 17.349]]}, "run_times": ["melt and quench of 2 cells with the learned potential PET-MAD, 64 runs (172 atoms): 1,992 to 7,139 s each on 4 vCPUs (AMD EPYC, Intel Xeon).", "r²SCAN relaxation, 128 runs (172 atoms): 123 to 1,000 s each on 16 vCPUs (AMD EPYC, Intel Xeon).", "HSE06 single point, 4 runs (172 atoms): 624 to 1,039 s each on 16 vCPUs (AMD EPYC, Intel Xeon)."]}